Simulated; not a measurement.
{"formula": "Ca2FeN2", "space_group": "C2/m", "property": "effective masses", "method": {"name": "r²SCAN without spin–orbit coupling or phonons, as the bare bands' conductivity masses, averaged over each edge's carriers at 300 K", "program": "The DFT code and BoltzTraP2 26.3.1", "known_error": "We have no test on magnets, whose masses depend strongly on the functional."}, "notes": ["A carrier's mass is the harmonic mean over directions.", "The distance to the next band is the least at one k-point, among the states within 0.1 eV of the edge.", "The moments are held in their order, which a real crystal may have lost at 300 K. Another order, even of nearly the same energy, can halve or double a heavy mass.", "The remaining notes are on the crystal's structure and ground state.", "r²SCAN can choose the wrong magnetic order, or give one to a crystal that really has none."], "caution": "Some of these results are doubtful; see the notes after them.", "values": {"electron_mass_mₑ": 1.1, "electron_masses_by_direction_mₑ": {"along b": 0.45, "at 14° from the normal to the ab plane": 3.7, "at 14° from a": 5.4}, "electron_density_of_states_mass_mₑ": 2.7, "effective_density_of_conduction_states_at_300_K_per_cm3": 1.1e+20, "distance_to_the_next_conduction_band_of_its_spin_eV": 0.0, "hole_mass_mₑ": 2.3, "hole_masses_by_direction_mₑ": {"along a": 1.0, "along b": 3.2, "normal to the ab plane": 48}, "hole_density_of_states_mass_mₑ": 3.1, "effective_density_of_valence_states_at_300_K_per_cm3": 1.3e+20, "distance_to_the_next_valence_band_of_its_spin_eV": 0.29}, "structure": {"cell": {"a": 10.836, "b": 4.957, "c": 6.777, "beta": 121.01}, "sites": [["Ca", "4i", 0.0392, 0, 0.2652], ["Ca", "4i", 0.3222, 0, 0.9069], ["Fe", "4i", 0.3706, 0, 0.376], ["N", "4i", 0.1876, 0, 0.1117], ["N", "4i", 0.4797, 0, 0.6981]], "relaxed_in": "r²SCAN", "starting_structure": "a calculated one from the Materials Project"}, "ground_state": {"method": "r²SCAN", "program": "dft", "energy_above_hull_meV_per_atom": 0, "magnetic_order": "antiferromagnetic"}, "notes_on_the_results": {"notes": ["The gap of these bands, 0.64 eV, is well under HSE06's, 1.42, but HSE06 can overstate the gaps of such compounds, so either may be the nearer.", "The magnetic cell is twice as large as the crystal's primitive cell. That folds the bands, so the next band can be the same one, brought from another wavevector.", "The remaining notes are on the crystal's structure and ground state.", "Without a U, the gap in r²SCAN of a compound with moments on an open d shell can be several times too narrow."]}, "run_times": {"this_property": ["r²SCAN single point with band energies, 5 runs (20 atoms, 128 k-points, spin-polarised): from 30 s (bands at 53 k-points) to 3.5 min (bands at 269 k-points) on 16 vCPUs, summing to 7.8 min.", "BoltzTraP2, band interpolation and Boltzmann transport (20 atoms, 10 bands, 575 irreducible k-points): 8 s on 4 vCPUs (Intel Xeon).", "Together these used 2.1 vCPU-hours."]}}